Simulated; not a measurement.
{"film": "amorphous InGaZnO₄", "guest": "Sb", "charge": "+5", "method": "Plane-wave PAW DFT in our DFT code, at Γ, in fixed periodic cells with one added atom of the guest. Many starts were proposed by a learned potential, and r²SCAN found every structure here, with a cutoff of 330 eV, coarse grids and a held total spin. Energies are single points at those structures, with a free spin and the program's search for lower electronic states, in r²SCAN, r²SCAN+rVV10 and PBEsol at 570 eV, and in HSE06 and DD-PBE0 at 510 eV. (The cutoffs are smooth, and the program's warnings quote their upper ends, 10% higher.) Another method may prefer another site, spin or path than r²SCAN's. DD-PBE0 is PBE0 with 1/ε∞ of exact exchange, here 0.25. A full shell with a wide gap was tested for a magnetic state only in r²SCAN. There is no spin–orbit coupling, and no thermal or zero-point term. A cell's highest filled and lowest empty Kohn–Sham levels are given where they lie at the guest, shifted for its images, which can put them outside the gap.", "cells": "The film is modelled by 6 periodic cells, with no surface, which were chosen from 8 for a low energy and a wide gap. First the learned potential PET-MAD-S 1.6 quenched them from the melt at a median rate of about 60 K/ps, with springs to keep hot anions from pairing. r²SCAN, in an earlier build of our DFT code, then aged each by keeping whichever of over 100 local disturbances lowered it, and r²SCAN+rVV10 relaxed it to zero stress. This record uses 3 of them.", "check_against_measurements": "This film and charge haven't been checked. In the method's main check, which it missed, singly charged ions' barriers in SiO₂ and As₂Se₃ were about a quarter too low. Six looser comparisons were from 56% too low to 31% too high, and four disputed or doubtful measurements were missed by factors of 2 to 9.", "known_errors": "Cells' barriers scatter by a median 21% of their mean. A missed chain leaves a barrier too high, and a missed site too low. Searched twice as hard from another seed, 11 barriers under 2.8 eV moved by a mean of 7% (37% at worst). Higher ones are usually too high: 11 moved by a mean of 12% (39% at worst), mostly downwards. The RPA, at r²SCAN's structures, differed from 113 full shells' barriers by a mean of 4%, and VASP's r²SCAN from 14 barriers by 1%. In cells four times as large, 9 barriers at charge +1 moved by a mean of 1.4%, and 3 other saddles weren't found again. Real films have rarer and deeper traps, and other defects, than a few small cells do.", "film_alone": {"atoms_in_a_cell": {"Ga": 15, "In": 15, "O": 60, "Zn": 15}, "density_g_per_cm3": 6.12, "r²SCAN_permittivity_at_Γ_as_a_median_of_three_cells": {"static": 12.6, "optical": 3.97}, "gap_at_Γ_eV": {"r²SCAN": 1.51, "r²SCAN+rVV10": 1.47, "PBEsol": 0.96, "HSE06": 2.66, "DD-PBE0": 3.38}}, "definitions": "A cell's barrier is the highest top on the lowest chain of hops found that takes the guest from its lowest site to a site at least 10 Å away, and counts from the lowest site. The search, in r²SCAN, pulled the guest from the low sites in many directions, ran elastic bands between some of them, converged the saddles that mattered, and relaxed to both sides of each. The other methods were run only at the first site and r²SCAN's one or two highest tops, so they can miss their own highest. It's that atom's own barrier, with no field and no other defect. The charge is the whole cell's, and the barrier has no correction for its images. The film's strain energy is that of its atoms as they stand, with the guest taken away, over the untouched film. Its lasting change compares the last site with the first, each emptied and relaxed. Two of the film's atoms count as bonded up to 0.33 Å over their covalent radii's sum, unless both are Si, Ge, B or P and they share two or more N, O or C neighbours. A bond is listed as broken or made only if their distance also changes by over 0.5 Å, and a metal's contacts with metals, Si or Ge aren't listed.", "this_charge's_mean_energy_over_the_stablest_at_mid-gap_eV": {"r²SCAN": 0.0, "HSE06": 0.0}, "methods_spread_percent_of_r²SCAN's": 12, "methods_agree_on_the_cells'_order": true, "by_cell": {"cell 1": {"search": "5 paths that a learned potential proposed, 238 pulls and 13 bands met 289 sites and 38 converged saddles, in 18,986 force calls, of which the last 1,993 gained little or nothing.", "r²SCAN": {"lowest_site": {"film's_bonds_changed": {"broken": {"Ga–O": 1, "In–O": 4, "Zn–O": 1}, "made": {"Ga–O": 1, "In–O": 3}}, "neighbours_Å": "O 1.94, O 1.97, O 2.00, O 2.05, O 2.09, O 2.10", "guest's_Bader_charge_e": 3.02, "cell's_moment_μB": 0, "film's_strain_energy_eV": 10.12, "atoms_within_3.6_Å_of_the_guest_xyz": "O -0.99 -0.71 -1.50; O -1.16 1.39 0.76; O 1.77 0.56 0.74; O -0.72 -1.28 1.43; O 0.50 1.56 -1.29; O 1.14 -1.70 -0.45; O 0.57 0.58 3.09; Ga 0.68 -3.04 0.80; In 3.03 -1.14 0.43; Zn 2.06 2.56 -0.09; Ga -0.99 2.77 -1.50; Zn 1.36 0.81 -2.90; Ga -2.69 -0.07 -1.93; Zn 0.17 -2.26 -2.44; Zn -2.67 -1.64 1.23; In -0.20 2.41 2.37; O -3.51 -0.33 -0.18; Ga -0.61 -0.96 3.36"}, "highest_top": {"distance_from_the_lowest_site_Å": 4.4, "film's_bonds_changed_since_then": {"broken": {"Ga–O": 3, "In–O": 8, "Zn–O": 8}, "made": {"Ga–O": 3, "In–O": 6, "Zn–O": 5}}, "neighbours_Å": "O 1.92, O 1.95, O 2.00, O 2.00, O 2.04, O 2.46", "guest's_Bader_charge_e": 2.92, "cell's_moment_μB": 0, "highest_filled_level": {"over_the_film's_valence_edge_eV": -1.11, "share_on_the_guest": 0.0}, "film's_strain_energy_eV": 14.26, "atoms_within_3.6_Å_of_the_guest_xyz": "O -0.79 -1.39 -1.07; O -1.78 0.65 0.46; O 1.79 -0.68 -0.58; O -0.21 -0.99 1.72; O 0.48 1.88 -0.62; O 1.66 0.88 1.58; Zn 0.58 -1.52 -2.39; Ga -1.86 -0.11 2.31; In 2.27 1.21 -1.63; O 0.55 0.34 -3.06; Zn -2.72 -0.74 -1.39; In -1.31 2.69 1.04; Zn 0.19 -2.83 1.52; In 3.11 -0.79 1.17; Zn -0.95 1.61 -2.88; Zn 1.34 0.12 3.30"}, "hops": [{"top_eV": 4.46, "top_is": "the highest point of a pull or a band, as no saddle converged", "neighbours_at_the_top_Å": "O 1.87, O 1.92, O 1.92, O 1.96, O 2.11", "next_site_eV": 3.12, "neighbours_there_Å": "O 1.90, O 1.93, O 1.99, O 2.00, O 2.16, O 2.29", "guest_moves_Å": 3.7, "film's_largest_move_Å": 2.5, "lesser_sites_passed": 8}, {"top_eV": 5.21, "top_is": "the highest point of a pull or a band, as no saddle converged", "neighbours_at_the_top_Å": "O 1.92, O 1.95, O 2.00, O 2.00, O 2.04, O 2.46", "next_site_eV": 3.38, "neighbours_there_Å": "O 1.94, O 1.96, O 2.01, O 2.01, O 2.02, O 2.02", "guest_moves_Å": 2.2, "film's_largest_move_Å": 2.5, "lesser_sites_passed": 1}, {"top_eV": 4.97, "top_is": "the highest point of a pull or a band, as no saddle converged", "neighbours_at_the_top_Å": "O 1.92, O 1.97, O 1.98, O 2.03, O 2.24, O 2.25", "next_site_eV": 3.03, "neighbours_there_Å": "O 1.90, O 1.93, O 2.05, O 2.07, O 2.14, O 2.15", "guest_moves_Å": 2.4, "film's_largest_move_Å": 1.3, "lesser_sites_passed": 1}, {"top_eV": 5.09, "neighbours_at_the_top_Å": "O 1.93, O 1.93, O 1.94, O 1.95, O 2.00", "next_site_eV": 3.2, "neighbours_there_Å": "O 1.95, O 1.95, O 1.96, O 2.05, O 2.05, O 2.19", "guest_moves_Å": 3.8, "film's_largest_move_Å": 2.2, "lesser_sites_passed": 5}, {"top_eV": 5.1, "top_is": "the highest point of a pull or a band, as no saddle converged", "neighbours_at_the_top_Å": "O 1.93, O 1.99, O 1.99, O 2.02, O 2.02, O 2.07", "next_site_eV": 1.8, "neighbours_there_Å": "O 1.98, O 2.01, O 2.02, O 2.02, O 2.02, O 2.05", "guest_moves_Å": 2.2, "film's_largest_move_Å": 2.2, "lesser_sites_passed": 5}, {"top_eV": 4.24, "neighbours_at_the_top_Å": "O 1.87, O 1.88, O 1.89, O 1.94", "next_site_eV": 0.15, "neighbours_there_Å": "O 1.97, O 1.98, O 1.98, O 1.98, O 2.00, O 2.05", "guest_moves_Å": 3.0, "film's_largest_move_Å": 2.8, "lesser_sites_passed": 5}], "film's_bonds_changed_at_the_end": {"broken": {"Ga–O": 10, "In–O": 20, "Zn–O": 23}, "made": {"Ga–O": 11, "In–O": 15, "Zn–O": 21}}, "lasting_change_in_the_film_eV": -0.19}}, "cell 2": {"search": "4 paths that a learned potential proposed, 731 pulls and 36 bands met 593 sites and 63 converged saddles, in 47,837 force calls, of which the last 9,647 gained little or nothing. It had gone on from a lower site that was found after it first ended.", "r²SCAN": {"lowest_site": {"film's_bonds_changed": {"broken": {"Ga–O": 8, "In–O": 6, "Zn–O": 8}, "made": {"Ga–O": 4, "In–O": 5, "Zn–O": 8}}, "neighbours_Å": "O 1.98, O 1.99, O 1.99, O 2.04, O 2.05, O 2.05", "guest's_Bader_charge_e": 3.06, "cell's_moment_μB": 0, "film's_strain_energy_eV": 10.49, "atoms_within_3.6_Å_of_the_guest_xyz": "O -1.04 1.68 -0.13; O -0.29 -1.04 -1.66; O -1.61 -0.92 0.71; O 1.68 -1.11 0.34; O 1.42 1.09 -1.00; O 0.50 0.20 1.98; Ga 0.59 1.73 -2.57; In 3.14 0.51 0.20; Zn -2.07 -1.38 -2.25; Ga -3.33 -0.29 0.80; In 1.91 -1.43 2.49; Ga -0.21 1.37 3.17; O -1.19 1.50 -2.92; Zn -1.43 -2.47 2.02"}, "highest_top": {"distance_from_the_lowest_site_Å": 3.0, "film's_bonds_changed_since_then": {"broken": {"Ga–O": 2, "In–O": 7, "Zn–O": 9}, "made": {"Ga–O": 6, "In–O": 7, "Zn–O": 9}}, "neighbours_Å": "O 1.92, O 1.96, O 1.96, O 2.02, O 2.10, O 2.32", "guest's_Bader_charge_e": 2.98, "cell's_moment_μB": 0, "film's_strain_energy_eV": 13.38, "atoms_within_3.6_Å_of_the_guest_xyz": "O -0.75 1.11 1.38; O 1.20 -1.18 -0.99; O -0.60 1.55 -1.03; O -0.65 -1.62 1.02; O 1.91 0.84 0.23; O -1.63 -0.90 -1.39; O 1.35 -0.52 2.44; Zn 2.45 -1.30 0.63; Ga -1.89 2.23 0.34; In -0.10 -2.07 -2.44; Zn 0.18 1.03 3.05; Zn 3.04 0.61 -1.29; In -2.35 -2.46 0.09; Ga -2.92 0.38 -1.84; Zn -0.54 1.79 -2.93; Zn -0.34 -1.81 2.97; O -3.33 1.16 -0.26; O -0.06 0.00 -3.59"}, "hops": [{"top_eV": 2.83, "top_is": "the highest point of a pull or a band, as no saddle converged", "neighbours_at_the_top_Å": "O 1.88, O 1.90, O 2.04, O 2.04, O 2.20, O 2.23", "next_site_eV": 1.1, "neighbours_there_Å": "O 1.95, O 1.96, O 1.96, O 2.01, O 2.06, O 2.19", "guest_moves_Å": 1.3, "film's_largest_move_Å": 1.7, "lesser_sites_passed": 3}, {"top_eV": 4.02, "top_is": "a site with next to no barrier beside it", "neighbours_at_the_top_Å": "O 1.92, O 1.96, O 1.96, O 2.02, O 2.10, O 2.32", "next_site_eV": 1.01, "neighbours_there_Å": "O 1.97, O 1.98, O 1.99, O 1.99, O 2.00, O 2.02", "guest_moves_Å": 4.6, "film's_largest_move_Å": 3.1, "lesser_sites_passed": 10}, {"top_eV": 2.95, "top_is": "the highest point of a pull or a band, as no saddle converged", "neighbours_at_the_top_Å": "O 1.92, O 1.94, O 1.95, O 1.99, O 1.99", "next_site_eV": 0.71, "neighbours_there_Å": "O 1.96, O 2.00, O 2.03, O 2.03, O 2.05, O 2.06", "guest_moves_Å": 2.3, "film's_largest_move_Å": 2.3, "lesser_sites_passed": 4}, {"top_eV": 3.51, "neighbours_at_the_top_Å": "O 1.89, O 1.91, O 1.98, O 2.01, O 2.29, O 2.52", "next_site_eV": 0.46, "neighbours_there_Å": "O 1.98, O 1.99, O 2.01, O 2.02, O 2.04, O 2.06", "guest_moves_Å": 1.2, "film's_largest_move_Å": 1.6, "lesser_sites_passed": 1}, {"top_eV": 2.97, "top_is": "the highest point of a pull or a band, as no saddle converged", "neighbours_at_the_top_Å": "O 1.88, O 1.93, O 1.96, O 2.09, O 2.12", "next_site_eV": 0.35, "neighbours_there_Å": "O 1.96, O 1.99, O 2.00, O 2.02, O 2.05, O 2.09", "guest_moves_Å": 1.4, "film's_largest_move_Å": 1.9, "lesser_sites_passed": 3}, {"top_eV": 3.54, "neighbours_at_the_top_Å": "O 1.88, O 1.95, O 1.95, O 2.00, O 2.07", "next_site_eV": 3.21, "neighbours_there_Å": "O 1.93, O 1.96, O 1.99, O 2.01, O 2.04, O 2.34", "guest_moves_Å": 1.9, "film's_largest_move_Å": 1.4, "lesser_sites_passed": 1}], "film's_bonds_changed_at_the_end": {"broken": {"Ga–O": 7, "In–O": 16, "Zn–O": 14}, "made": {"Ga–O": 8, "In–O": 15, "Zn–O": 14}}, "lasting_change_in_the_film_eV": 0.85}}, "cell 3": {"search": "659 pulls and 33 bands met 547 sites and 45 converged saddles, in 45,749 force calls, of which the last 2,232 gained little or nothing.", "r²SCAN": {"lowest_site": {"film's_bonds_changed": {"broken": {"Ga–O": 17, "In–O": 20, "Zn–O": 23}, "made": {"Ga–O": 18, "In–O": 17, "Zn–O": 22}}, "neighbours_Å": "O 1.95, O 1.95, O 1.99, O 2.02, O 2.04, O 2.08", "guest's_Bader_charge_e": 3.06, "cell's_moment_μB": 0, "film's_strain_energy_eV": 8.63, "atoms_within_3.6_Å_of_the_guest_xyz": "O -1.13 1.35 0.82; O 1.71 0.28 0.91; O -0.57 -1.37 1.33; O -1.58 -0.63 -1.09; O 0.61 1.39 -1.37; O 0.88 -1.67 -0.88; In -1.12 -2.85 -0.16; In -3.13 0.68 -0.30; Zn -0.27 2.55 2.04; Ga 3.23 -0.60 0.08; Zn 1.98 2.59 -0.49"}, "highest_top": {"distance_from_the_lowest_site_Å": 4.9, "film's_bonds_changed_since_then": {"broken": {"Ga–O": 5, "In–O": 5, "Zn–O": 17}, "made": {"Ga–O": 7, "In–O": 5, "Zn–O": 13}}, "neighbours_Å": "O 1.86, O 1.87, O 1.93, O 1.95, Zn 3.06", "guest's_Bader_charge_e": 2.82, "cell's_moment_μB": 0, "film's_strain_energy_eV": 11.28, "atoms_within_3.6_Å_of_the_guest_xyz": "O -0.21 -0.07 -1.85; O 1.13 -1.34 0.63; O -0.10 1.83 0.61; O -1.65 -0.28 1.01; Ga -0.95 0.92 2.32; O 0.78 0.48 2.78; Zn 0.84 2.42 -1.50; O 2.45 1.72 -0.14; Zn 2.36 0.89 1.73; Zn 1.96 -2.63 -0.77; O 2.66 -1.10 -1.77; Ga 0.87 -2.34 2.28; O -2.56 -2.17 -1.20"}, "hops": [{"top_eV": 4.82, "top_is": "the highest point of a pull or a band, as no saddle converged", "neighbours_at_the_top_Å": "O 1.85, O 1.86, O 1.86", "next_site_eV": 0.02, "neighbours_there_Å": "O 1.94, O 1.96, O 2.00, O 2.03, O 2.04, O 2.07", "guest_moves_Å": 0.0, "film's_largest_move_Å": 0.5}, {"top_eV": 6.55, "top_is": "the highest point of a pull or a band, as no saddle converged", "neighbours_at_the_top_Å": "O 1.88, O 1.90, O 1.96, O 2.13, O 2.14", "next_site_eV": 0.36, "neighbours_there_Å": "O 1.96, O 1.97, O 1.97, O 2.03, O 2.06, O 2.10", "guest_moves_Å": 3.2, "film's_largest_move_Å": 3.7, "lesser_sites_passed": 3}, {"top_eV": 6.84, "top_is": "the highest point of a pull or a band, as no saddle converged", "neighbours_at_the_top_Å": "O 1.86, O 1.87, O 1.93, O 1.95, Zn 3.06", "next_site_eV": 0.54, "neighbours_there_Å": "O 1.93, O 1.96, O 1.97, O 2.02, O 2.06, O 2.12", "guest_moves_Å": 0.1, "film's_largest_move_Å": 2.9, "lesser_sites_passed": 3}, {"top_eV": 5.62, "top_is": "the highest point of a pull or a band, as no saddle converged", "neighbours_at_the_top_Å": "O 1.87, O 1.90, O 2.03, O 2.10, O 2.19, O 2.31", "next_site_eV": 0.58, "neighbours_there_Å": "O 1.94, O 1.96, O 1.97, O 2.02, O 2.04, O 2.04", "guest_moves_Å": 3.3, "film's_largest_move_Å": 3.4, "lesser_sites_passed": 7}, {"top_eV": 5.07, "top_is": "the highest point of a pull or a band, as no saddle converged", "neighbours_at_the_top_Å": "O 1.82, O 1.86, O 1.91, O 1.93, O 2.17", "next_site_eV": 0.83, "neighbours_there_Å": "O 1.94, O 1.96, O 1.98, O 2.00, O 2.07, O 2.10", "guest_moves_Å": 0.1, "film's_largest_move_Å": 1.3}, {"top_eV": 5.48, "neighbours_at_the_top_Å": "O 1.90, O 1.95, O 1.99, O 2.00, O 2.22, O 2.27", "next_site_eV": 4.5, "neighbours_there_Å": "O 1.88, O 1.89, O 1.92, O 1.98, O 2.10", "guest_moves_Å": 8.1, "film's_largest_move_Å": 4.2, "lesser_sites_passed": 28}], "film's_bonds_changed_at_the_end": {"broken": {"Ga–O": 15, "In–O": 21, "Zn–O": 30}, "made": {"Ga–O": 14, "In–O": 19, "Zn–O": 29}}, "lasting_change_in_the_film_eV": -0.7}}}, "doubts": ["Some of these results are doubtful; see the notes after them."], "notes_on_the_results": {"doubts": ["The highest top in cell 1 is the highest point of a pull or a band, as no saddle converged, so it's rough, and more often too high than too low.", "The search in cell 1 was still finding lower chains or sites near its end.", "In cell 2 the guest leaves the film damaged, so a lower way probably exists, which may be a collective one.", "In the single step over the highest top in cell 2, one of the film's atoms moves 1.2 Å, and the guest only 0.3 Å. That may be what frees the guest, or a lower chain may avoid it.", "The highest top in cell 3 is the highest point of a pull or a band, as no saddle converged, so it's rough, and more often too high than too low."]}, "run_times": ["further relaxations at one charge, in r²SCAN at the searches' cutoff, in our DFT code, 3 runs (106 atoms): 784 to 1,600 s each on 8 vCPUs (AMD EPYC).", "a stretch of the search for hops, in r²SCAN at the searches' cutoff, in our DFT code, 16 runs (106 atoms): 1,178 to 9,068 s each on 16 vCPUs (AMD EPYC, Intel Xeon).", "searches for saddles and their ends with a learned potential, and not DFT, 8 runs (106 atoms): 716 to 1,294 s each on one shared H100.", "saddles from proposed paths, in r²SCAN at the searches' cutoff, in our DFT code, 2 runs (106 atoms): 3,088 to 5,668 s each on 8 vCPUs (AMD EPYC, AMD EPYC 9755).", "bands that could complete a lower chain, in r²SCAN at the searches' cutoff, in our DFT code, 3 runs (106 atoms): 31 to 60 s each on one H100.", "single points in r²SCAN, with the search for lower states, in our DFT code, 13 runs (105 to 106 atoms): 101 to 1,882 s each on 8 vCPUs (AMD EPYC 9755, Intel Xeon).", "single points in r²SCAN, then r²SCAN+rVV10, then PBEsol, with the search for lower states, in our DFT code, 7 runs (106 atoms): 144 to 341 s each on 8 vCPUs (AMD EPYC, AMD EPYC 9755, Intel Xeon).", "single points in HSE06, then DD-PBE0, with the search for lower states, in our DFT code, 7 runs (106 atoms): 28 to 37 s each on one H100.", "relaxations of the film with the guest taken out, in r²SCAN at the searches' cutoff, in our DFT code, 4 runs (105 atoms): 474 to 991 s each on 4 vCPUs (AMD EPYC, AMD EPYC 9755).", "a stretch of the search for hops, in r²SCAN at the searches' cutoff, in our DFT code, 5 runs (106 atoms): 355 to 2,603 s each on one H100."]}